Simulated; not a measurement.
{"material": "amorphous SiO₂/largely crystalline HfO₂ with an oxide layer of 75% Ta and 25% Li", "family": "dipole layers between amorphous silica and largely crystalline hafnia", "design": {"dopant": "Li", "codopant": "Ta", "share": 75}, "added_cations_1e14_per_cm2": {"Li": 1.81, "Ta": 5.44}, "method": "Learned potentials made this structure. NEP89 quenched the two films, and PET-MAD relaxed them, and then, with every mass set to 25 u, melted the middle of the stack at 5000 K, held it at 3200 K for 4.5 ps, cooled it to 1400 K in 9 ps and then to 100 K, and relaxed it. r²SCAN at 500 eV (PAW, Γ point, dipole correction) then relaxed it for up to 12 steps, towards 0.12 eV/Å. Atoms tagged 0 stayed where the potentials put them, and those tagged 2 moved as one body. The undoped stacks' and crystalline oxides' values were calculated beforehand in the DFT code, with the same PAW files. A threshold shift is the vacuum step of a blank, which is the same stack with a layer of HfO₂, less this stack's.", "check_against_measurements": "This method missed its check: for six elements, differences between mean shifts were 0.32 V off, where 0.25 was allowed and predicting no change gives 0.44. That supports a large change's direction, and not its size. The other quantities are unchecked. No measured shift was compared for Li.", "limits": "There is no silicon channel, gate metal or fixed charge, and the layer was put at the interface by hand. The potentials have no explicit long-range electrostatics. PET-MAD's energies favour large dipoles more than r²SCAN's do, so it probably exaggerates differences between layers. The slab's free faces can set its gap. The melt's height is fixed by an assumed volume for each oxide, which the added thickness mostly repeats.", "note": "This is one small glass. Its step scatters from glass to glass by 0.6 to 1.2 V, depending on the layer, so only the mean of many is a prediction. A state's shares are as the DFT code divides it among the atoms, and another division would give other shares.", "zero_of_the_shifts": "The blank only adds HfO₂ to HfO₂, which should shift nothing, yet its vacuum step lies 0.26 ± 0.05 V from that of the stack with no layer, for an unknown cause. So the zero of these shifts is unsure by about that much, and those from the blank were mostly more negative than the measured ones.", "threshold_shift_of_all_cells_V": {"mean": -0.517, "standard_error": 0.08, "cells": 126, "mean_from_the_stack_with_no_layer": -0.257}, "r2SCAN": {"vacuum_step_hafnia_less_silica_eV": -2.463, "slab_gap_eV": 3.029, "highest_filled_state_shares": {"O": 0.95, "Si": 0.05, "Hf": 0.0, "Ta": 0.0, "Li": 0.0}, "lowest_empty_state_shares": {"O": 0.35, "Si": 0.0, "Hf": 0.13, "Ta": 0.51, "Li": 0.01}, "threshold_shift_V": 1.075, "largest_force_left_eV_per_angstrom": 0.108, "dopants": {"Li": {"effective_coordination_number": 3.21, "oxygen_bond_angstrom": 2.06, "share_of_its_oxygens_on_Si": 0.57, "share_of_its_oxygens_on_Hf": 0.43}, "Ta": {"effective_coordination_number": 5.44, "oxygen_bond_angstrom": 1.952, "share_of_its_oxygens_on_Si": 0.18, "share_of_its_oxygens_on_Hf": 0.79}}, "Si_O_Si_bridges": 43, "oxygens_on_one_Si": 11, "O_O_bonds": 0}, "structure_from_the_learned_potentials": {"cell_angstrom": [10.5, 10.5, 29.0], "elements": "O O O Si O O Si Si O O O O O O Si O O Si Si O O O Si O O Si Si Si Si O O O Si Si O O O O O O O O O Si O Si O O O O O O Si Si Si O Si O Si O Si O O Si O Si Si O O O O O O O Hf O O O Hf O O O Hf O O O O Hf Hf Hf O Hf Hf Hf O Hf Hf O Hf O Hf Hf O O O Hf Hf O O O O O Hf O O O Hf O O O Hf Hf O Hf O Hf Hf O O O O O O O O O Hf O O O O O O O O Ta O Ta O O O Ta O Li O O O O O O O O O Ta Ta Li Ta O", "tags": "001010111011001110000110000011110101011110001100110011000111111100001100212122211211121222112121112111212212211112122212222121111112221122221212111111111111111111111111", "positions_angstrom": [[1.993, 1.491, 8.83], [4.124, 2.274, 7.433], [3.266, 10.231, 12.52], [9.264, 4.665, 5.908], [9.219, 7.467, 11.927], [5.684, 2.677, 5.401], [5.398, 10.364, 9.383], [3.695, 3.709, 11.195], [6.832, 0.61, 9.756], [8.797, 4.752, 7.463], [6.629, 7.888, 12.165], [0.89, 5.788, 9.807], [2.145, 7.383, 7.893], [10.11, 0.345, 8.585], [6.162, 5.128, 10.538], [0.108, 9.71, 12.069], [3.521, 3.571, 9.606], [0.971, 0.713, 7.822], [4.201, 2.12, 5.827], [4.209, 0.537, 5.465], [8.827, 8.846, 5.918], [3.288, 2.338, 11.954], [9.888, 8.644, 11.046], [0.707, 1.694, 6.54], [6.186, 9.282, 5.898], [2.077, 8.446, 6.66], [9.853, 7.606, 6.228], [4.667, 9.713, 6.286], [8.741, 0.396, 15.587], [10.081, 7.178, 15.187], [8.713, 3.161, 12.491], [6.575, 4.612, 9.061], [0.854, 7.152, 8.858], [9.348, 2.84, 11.036], [7.365, 2.613, 7.532], [5.258, 4.081, 11.412], [4.688, 10.034, 7.874], [4.344, 0.8, 10.229], [0.49, 5.706, 12.634], [0.625, 8.259, 10.054], [4.073, 7.687, 12.349], [10.065, 7.369, 7.854], [2.804, 2.816, 5.254], [7.881, 3.848, 8.45], [9.532, 9.958, 14.516], [8.453, 0.169, 9.343], [1.689, 9.894, 7.265], [1.978, 3.761, 7.531], [0.377, 3.493, 11.099], [5.266, 6.447, 10.358], [3.549, 8.567, 5.985], [7.71, 10.076, 7.921], [4.103, 0.906, 11.837], [1.056, 4.99, 11.246], [2.926, 2.761, 8.4], [8.186, 3.61, 5.235], [1.425, 3.113, 6.146], [5.272, 8.966, 10.191], [7.805, 6.811, 12.368], [8.705, 9.3, 10.206], [5.26, 7.789, 11.267], [9.237, 1.276, 10.627], [9.058, 1.948, 15.208], [0.384, 10.038, 13.645], [9.304, 6.249, 5.492], [7.235, 2.443, 5.91], [7.643, 9.903, 6.311], [7.726, 0.898, 5.619], [8.728, 3.566, 9.753], [2.631, 4.84, 11.62], [0.268, 4.088, 5.575], [0.856, 7.983, 5.677], [8.311, 4.825, 23.712], [9.472, 8.379, 20.005], [1.767, 3.072, 23.336], [7.155, 5.151, 16.333], [8.309, 1.325, 23.708], [0.296, 10.073, 21.951], [9.682, 8.322, 22.237], [4.26, 1.3, 20.09], [4.127, 7.972, 16.002], [0.294, 3.074, 21.949], [8.322, 3.524, 14.366], [6.944, 8.194, 19.694], [9.497, 4.882, 20.047], [3.018, 10.08, 21.753], [3.771, 8.355, 20.144], [1.768, 10.073, 23.338], [1.768, 6.571, 23.332], [7.018, 6.572, 23.34], [4.409, 2.995, 18.204], [3.048, 3.154, 19.677], [4.434, 8.325, 22.234], [2.926, 10.153, 19.56], [3.062, 8.325, 23.704], [5.642, 9.398, 16.521], [5.705, 4.578, 17.617], [2.064, 7.087, 18.105], [7.014, 3.072, 23.337], [7.153, 0.14, 15.3], [8.187, 3.068, 19.523], [0.246, 1.1, 18.213], [0.619, 1.324, 23.764], [9.783, 3.12, 18.15], [3.062, 4.822, 23.703], [9.682, 1.323, 22.237], [7.985, 9.91, 19.674], [5.871, 8.326, 23.765], [5.544, 3.072, 21.946], [4.862, 9.892, 14.694], [9.446, 1.186, 19.897], [0.895, 1.102, 13.644], [3.421, 8.688, 13.901], [3.02, 6.574, 21.748], [4.552, 6.295, 18.121], [5.546, 6.574, 21.95], [4.429, 1.322, 22.237], [0.621, 4.826, 23.762], [1.792, 4.708, 19.269], [8.27, 10.073, 21.753], [7.017, 10.073, 23.337], [9.68, 4.823, 22.237], [8.312, 8.323, 23.71], [3.228, 6.498, 19.624], [0.621, 8.32, 23.763], [0.141, 4.912, 18.12], [8.145, 6.648, 19.64], [7.016, 4.975, 19.239], [6.81, 10.273, 18.054], [6.915, 1.336, 19.967], [4.199, 4.89, 16.16], [8.268, 6.573, 21.754], [0.296, 6.572, 21.943], [5.87, 4.823, 23.761], [1.312, 1.832, 16.572], [1.536, 9.154, 14.293], [4.433, 4.823, 22.232], [5.868, 1.322, 23.763], [3.015, 3.068, 21.75], [3.06, 1.324, 23.712], [4.23, 4.797, 20.206], [8.266, 3.076, 21.753], [1.796, 1.629, 19.455], [5.548, 10.074, 21.944], [9.561, 4.793, 15.327], [1.84, 2.195, 14.839], [1.358, 5.304, 16.496], [5.586, 1.311, 18.498], [5.295, 1.131, 16.558], [7.186, 7.99, 16.286], [3.677, 1.991, 14.707], [5.519, 1.347, 14.622], [1.385, 3.871, 14.312], [0.626, 0.691, 10.694], [9.248, 6.438, 17.798], [1.21, 9.849, 18.606], [6.456, 2.957, 14.647], [4.303, 10.136, 18.136], [7.47, 5.518, 11.435], [2.419, 6.685, 14.664], [7.839, 6.28, 13.917], [5.467, 1.132, 12.72], [9.316, 0.126, 17.101], [8.308, 6.581, 15.813], [3.163, 6.372, 16.527], [0.382, 8.216, 18.46], [0.712, 5.762, 14.553], [6.877, 2.785, 17.963]]}, "structure_after_r2SCAN": {"cell_angstrom": [10.5, 10.5, 29.0], "elements": "O O O Si O O Si Si O O O O O O Si O O Si Si O O O Si O O Si Si Si Si O O O Si Si O O O O O O O O O Si O Si O O O O O O Si Si Si O Si O Si O Si O O Si O Si Si O O O O O O O Hf O O O Hf O O O Hf O O O O Hf Hf Hf O Hf Hf Hf O Hf Hf O Hf O Hf Hf O O O Hf Hf O O O O O Hf O O O Hf O O O Hf Hf O Hf O Hf Hf O O O O O O O O O Hf O O O O O O O O Ta O Ta O O O Ta O Li O O O O O O O O O Ta Ta Li Ta O", "tags": "001010111011001110000110000011110101011110001100110011000111111100001100212122211211121222112121112111212212211112122212222121111112221122221212111111111111111111111111", "positions_angstrom": [[1.993, 1.491, 8.83], [4.124, 2.274, 7.433], [3.284, 10.377, 12.274], [9.264, 4.665, 5.908], [9.238, 7.489, 11.85], [5.684, 2.677, 5.401], [5.494, 10.472, 9.291], [3.71, 3.844, 11.108], [6.902, 0.767, 9.685], [8.797, 4.752, 7.463], [6.639, 7.786, 12.179], [0.852, 5.752, 9.704], [2.145, 7.383, 7.893], [10.11, 0.345, 8.585], [6.169, 5.216, 10.394], [0.161, 9.699, 12.02], [3.542, 3.659, 9.534], [0.971, 0.713, 7.822], [4.201, 2.12, 5.827], [4.209, 0.537, 5.465], [8.827, 8.846, 5.918], [3.296, 2.451, 11.83], [9.904, 8.675, 10.996], [0.707, 1.694, 6.54], [6.186, 9.282, 5.898], [2.077, 8.446, 6.66], [9.853, 7.606, 6.228], [4.667, 9.713, 6.286], [8.806, 0.564, 15.462], [10.172, 7.304, 14.786], [8.831, 3.267, 12.494], [6.539, 4.605, 8.96], [0.854, 7.152, 8.858], [9.38, 2.855, 11.025], [7.365, 2.613, 7.532], [5.247, 4.264, 11.352], [4.688, 10.034, 7.874], [4.382, 0.941, 10.02], [0.434, 5.706, 12.448], [0.65, 8.252, 10.043], [4.076, 7.79, 12.11], [10.065, 7.369, 7.854], [2.804, 2.816, 5.254], [7.881, 3.848, 8.45], [9.69, 10.135, 14.483], [8.484, 0.213, 9.322], [1.689, 9.894, 7.265], [1.978, 3.761, 7.531], [0.434, 3.458, 10.992], [5.366, 6.586, 10.16], [3.549, 8.567, 5.985], [7.71, 10.076, 7.921], [4.138, 1.045, 11.608], [1.054, 4.968, 11.112], [2.926, 2.761, 8.4], [8.186, 3.61, 5.235], [1.425, 3.113, 6.146], [5.481, 9.142, 10.215], [7.868, 6.747, 12.228], [8.708, 9.344, 10.195], [5.354, 7.866, 11.149], [9.278, 1.293, 10.645], [9.102, 2.131, 15.194], [0.48, 10.184, 13.531], [9.304, 6.249, 5.492], [7.235, 2.443, 5.91], [7.643, 9.903, 6.311], [7.726, 0.898, 5.619], [8.701, 3.566, 9.765], [2.625, 4.948, 11.526], [0.268, 4.088, 5.575], [0.856, 7.983, 5.677], [8.507, 4.947, 23.252], [9.692, 8.482, 19.572], [1.963, 3.194, 22.876], [7.408, 5.166, 16.001], [8.505, 1.447, 23.248], [0.492, 10.195, 21.491], [9.878, 8.444, 21.777], [4.448, 1.409, 19.638], [4.291, 8.098, 15.576], [0.49, 3.196, 21.489], [8.411, 3.763, 14.336], [7.172, 8.352, 19.252], [9.692, 5.01, 19.578], [3.215, 10.202, 21.293], [3.98, 8.474, 19.7], [1.964, 10.195, 22.878], [1.964, 6.693, 22.872], [7.215, 6.694, 22.88], [4.537, 3.132, 17.758], [3.187, 3.309, 19.217], [4.63, 8.447, 21.774], [3.083, 10.256, 19.114], [3.258, 8.447, 23.244], [5.738, 9.522, 16.135], [5.856, 4.675, 17.22], [2.294, 7.284, 17.671], [7.211, 3.194, 22.877], [7.273, 0.254, 15.002], [8.356, 3.205, 19.106], [0.446, 1.235, 17.845], [0.815, 1.446, 23.304], [9.935, 3.194, 17.755], [3.258, 4.944, 23.242], [9.878, 1.445, 21.777], [8.247, 10.076, 19.15], [6.067, 8.448, 23.305], [5.74, 3.194, 21.486], [4.996, 10.033, 14.323], [9.678, 1.338, 19.548], [0.908, 1.258, 13.303], [3.492, 8.862, 13.631], [3.216, 6.696, 21.288], [4.748, 6.422, 17.7], [5.742, 6.696, 21.49], [4.625, 1.444, 21.777], [0.817, 4.948, 23.302], [1.939, 4.818, 18.757], [8.466, 10.195, 21.293], [7.213, 10.195, 22.876], [9.876, 4.945, 21.777], [8.508, 8.445, 23.25], [3.406, 6.638, 19.176], [0.817, 8.442, 23.303], [0.24, 4.99, 17.601], [8.319, 6.795, 19.23], [7.2, 5.097, 18.83], [6.853, 10.346, 17.697], [7.145, 1.451, 19.524], [4.471, 5.056, 15.7], [8.464, 6.695, 21.294], [0.492, 6.694, 21.483], [6.066, 4.945, 23.301], [1.454, 1.91, 16.169], [1.693, 9.443, 14.255], [4.629, 4.945, 21.772], [6.064, 1.444, 23.303], [3.211, 3.19, 21.289], [3.257, 1.446, 23.252], [4.403, 4.913, 19.744], [8.462, 3.198, 21.292], [1.981, 1.728, 19.058], [5.744, 10.196, 21.484], [9.862, 4.904, 15.38], [2.005, 2.279, 14.441], [1.658, 5.42, 16.149], [5.748, 1.429, 18.095], [5.415, 1.247, 16.2], [7.294, 8.066, 15.93], [3.85, 2.105, 14.407], [5.681, 1.479, 14.276], [1.536, 3.976, 14.038], [0.686, 0.796, 10.654], [9.427, 6.635, 17.409], [1.357, 9.963, 18.18], [6.566, 3.109, 14.388], [4.372, 10.224, 17.664], [7.534, 5.542, 11.214], [2.501, 6.86, 14.308], [8.038, 6.057, 13.71], [5.551, 1.273, 12.396], [9.285, 0.202, 17.029], [8.495, 6.713, 15.569], [3.384, 6.492, 16.12], [0.555, 8.324, 17.992], [0.861, 5.861, 14.293], [7.018, 2.902, 17.565]]}, "run_times": ["melt and quench of 2 cells with the learned potential PET-MAD, 64 runs (168 atoms): 2,199 to 11,601 s each on 4 vCPUs (AMD EPYC, Intel Xeon).", "r²SCAN relaxation, 127 runs (168 atoms): 124 to 690 s each on 16 vCPUs (AMD EPYC, Intel Xeon).", "HSE06 single point, 4 runs (168 atoms): 436 to 1,161 s each on 16 vCPUs (AMD EPYC, Intel Xeon)."]}